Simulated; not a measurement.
{"formula": "CuInSeS", "space_group": "I2_12_12_1", "property": "infrared spectrum", "method": {"name": "r²SCAN, from the harmonic vibrations at Γ and the Born charges", "program": "dft", "known_error": "In our tests of r²SCAN on 200 measured infrared and Raman lines of 41 crystals, half of the frequencies were within 1.6% and nine in ten within 7%, soft ones worst, but no intensity was compared with a measurement."}, "notes": ["By symmetry, the optical modes are 4A, seen in Raman spectra alone; and 5B1 + 6B2 + 6B3, seen in both Raman and infrared spectra.", "The lines are at their harmonic, transverse frequencies. Stability away from Γ wasn't calculated. Intensities are areas, averaged over directions and for a mole of the formula as it's written. A relative one has the largest as 100, and is null where symmetry forbids the line. Brackets give the direction of the field that is absorbed. Only the main shares of the kinetic energy are given. A line with no motion named may still stretch bonds.", "The remaining notes are on the crystal's structure and ground state.", "r²SCAN puts Cu's and Ag's filled d levels too high, so such a compound's gap is typically 0.6 to 1.1 eV too narrow, and can close."], "caution": "Some of these results are doubtful; see the notes after them.", "structure": {"cell": {"a": 5.653, "b": 5.663, "c": 11.411}, "sites": [["Cu", "4c", 0, 0.25, 0.14], ["In", "4c", 0, 0.25, 0.6274], ["Se", "4b", 0.25, 0.4639, 0], ["S", "4a", 0.2275, 0, 0.25]], "relaxed_in": "r²SCAN", "starting_structure": "a calculated one from the Materials Project"}, "values": {"infrared_active_lines": 17, "strongest_line_cm-1": null}, "ground_state": {"method": "r²SCAN", "program": "dft", "energy_above_hull_meV_per_atom": 5, "magnetic_order": "none"}, "notes_on_the_results": {"notes": ["In r²SCAN the least direct gap is only 0.20 eV, which is too small for us to rely on the response to a field. The response to a field didn't converge with the k-points. The DFT code puts the error of ε∞ at 0.89. So the spectrum's numbers are only as calculated, and none but the number of lines counts as a value.", "The second strongest line, at 300 cm⁻¹, is 94% as strong as the strongest, so a small error could make them change places.", "The Born charges, as means over directions and each element's atoms, are 0.98 for Cu, 2.89 for In, −1.84 for Se and −2.03 for S.", "The highest longitudinal wave lies at 312 cm⁻¹."]}, "run_times": {"this_property": ["r²SCAN DFPT Γ-point phonons, permittivity and Born charges with their ground state (8 atoms, 200 k-points, 8,400-point non-uniform k-mesh for the field's response in a reduced basis): 34 min on 32 vCPUs (AMD EPYC).", "r²SCAN DFPT permittivity and Born charges with their ground state (8 atoms, 864 k-points): 2.2 h on 32 vCPUs (AMD EPYC).", "Together these used 89 vCPU-hours."]}}